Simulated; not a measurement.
{"formula": "Na3Dy3SnSe8", "space_group": "R-3m", "property": "refractive index and optical absorption", "method": {"name": "r²SCAN+rVV10 by independent particles, moved to HSE06's gap, without excitons, local fields, phonons or spin–orbit coupling", "program": "our DFT code", "known_error": "We have no test with 4f electrons held in the core, and in our tests on 54 other crystals with direct gaps over 1.2 eV, it missed the refractive index measured below the gap by 3% on average."}, "notes": ["Spin–orbit coupling, which is left out, may lower the onsets.", "The onsets share the error of HSE06's gap. In our tests on six semiconductors with 4f electrons in the core, HSE06's gap was narrower than the measured one, mostly an edge of absorption, by 0.35 eV on average and by up to 0.6.", "The remaining notes are on the crystal's structure and ground state.", "Dy is calculated as trivalent, with its 4f electrons held in the core, so their moment and levels are left out. Its PAW file is pslibrary's, regenerated with an added f projector that was set by agreement with VASP."], "caution": "Some of these results are doubtful; see the notes after them.", "values": {"refractive_index_at_long_wavelengths": 2.54, "electronic_permittivity": 6.44, "refractive_index_at_589_nm": 2.73, "refractive_index_at_589_nm_by_polarisation": {"across c": 2.85, "along c": 2.45}, "birefringence_at_long_wavelengths": 0.255, "birefringence_at_589_nm": 0.402, "abbe_number": null, "onset_of_direct_absorption_at_1_per_μm_eV": 0.85, "onset_above_band_gap_eV": 0.03, "onset_of_direct_absorption_at_10_per_μm_eV": 2.69, "direct_absorption_at_589_nm_per_μm": 3.7, "efficiency_of_an_ideal_solar_cell_0.5_μm_thick_by_direct_absorption_percent": 22.8}, "structure": {"cell": {"a": 8.115, "c": 20.731}, "sites": [["Na", "9d", 0.5, 0, 0.5], ["Dy", "9e", 0.5, 0, 0], ["Sn", "3a", 0, 0, 0], ["Se", "6c", 0, 0, 0.2561], ["Se", "18h", 0.1599, 0.8401, 0.0759]], "relaxed_in": "r²SCAN+rVV10", "starting_structure": "a calculated one from the Alexandria database"}, "ground_state": {"method": "r²SCAN+rVV10", "program": "our DFT code", "energy_above_hull_meV_per_atom": 34, "magnetic_order_without_4f_moments": "none"}, "notes_on_the_results": {"notes": ["Every transition is moved up by 0.45 eV, which makes the least direct gap 0.83 eV, as in HSE06. That is also its band gap.", "The transition across r²SCAN+rVV10's least direct gap, at Γ, is weak: its Kane energy 2|p|²/m is 0.59 eV, as a mean over polarisations (0.88 across c and 0.00 along c). That is summed over the 2 transitions within about 0.03 eV of the lowest. The first transition at that point whose mean Kane energy is 1 eV or more lies 1.51 eV higher.", "Some polarisation reaches 1 per μm at 0.83 eV, and at 1.10 eV all of them do, a spread of 0.26 eV. By axis, it is first reached at 0.83 eV across c and 1.10 eV along c.", "Up to 8 eV, the mean ε₂, smoothed by 0.1 eV, has peaks of 0.81 at 1.2 eV, 8.3 at 5.5 eV and 10 at 6.9 eV.", "Light of 589 nm lies above the direct gap, so the index there is the real part of a complex one, which we haven't tested and which can change fast with the wavelength. The mean index rises by 0.1245 from 656 to 486 nm, for an Abbe number of 13.9, which doesn't count, since the crystal absorbs at or near those wavelengths.", "Sunlight (AM1.5G) offers 52.9 mA/cm² above the band gap of 0.83 eV, of which a film 500 nm thick on a mirror, with no reflection at its front, absorbs 45.9. With only the radiative loss of a perfect absorber with that gap, a film's efficiency would be 22.8%. That is as uncertain as the absorption near the edge.", "The shift exceeds the gap that it corrects, so the strength of the absorption near the edge is uncertain. The 4f electrons of Dy are held in the core, so every transition from or to them is missing, and the real crystal can absorb light below these onsets.", "The remaining notes are on the crystal's structure and ground state.", "A further run in VASP shows that spin–orbit coupling may open, close or invert a gap in the ground state.", "In r²SCAN+rVV10, a gap as narrow as this crystal's is often half the real one, or less."]}, "run_times": {"this_property": ["Our DFT code, HSE06 single point with band energies (15 atoms, 50 k-points, bands at 2 k-points): 90 s on 16 vCPUs (AMD EPYC).", "Our DFT code, r²SCAN+rVV10 single point with independent-particle optics (15 atoms, 108 k-points, 188 bands, k·p interpolation between the k-points): 45 s on 4 vCPUs (AMD EPYC).", "Our DFT code, r²SCAN+rVV10 single point with independent-particle optics (15 atoms, 108 k-points, 1 k-point for the optics, 35 empty bands): 22 s on 4 vCPUs (AMD EPYC).", "Together these used 28 vCPU-minutes."]}}